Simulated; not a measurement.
{"film": "borosilicate glass with four B to 15 Si", "guest": "Na", "method": "Plane-wave PAW DFT in our DFT code, at Γ, in fixed periodic cells with one added atom of the guest. Many starts were proposed by a learned potential, and r²SCAN found every structure here, with a cutoff of 330 eV, coarse grids and a held total spin. Energies are single points at those structures, with a free spin and the program's search for lower electronic states, in r²SCAN, r²SCAN+rVV10 and PBEsol at 570 eV, and in HSE06 and DD-PBE0 at 510 eV. (The cutoffs are smooth, and the program's warnings quote their upper ends, 10% higher.) Another method may prefer another site, spin or path than r²SCAN's. DD-PBE0 is PBE0 with 1/ε∞ of exact exchange, here 0.47. A full shell with a wide gap was tested for a magnetic state only in r²SCAN. There is no spin–orbit coupling, and no thermal or zero-point term. A cell's highest filled and lowest empty Kohn–Sham levels are given where they lie at the guest, shifted for its images, which can put them outside the gap.", "cells": "The film is modelled by 5 periodic cells, with no surface, which were chosen from 12 for a low energy and a wide gap. Each was built from chosen groups, with no dangling bond, by Wooten, Winer and Weaire's bond switching on our own rough springs, at a chosen 2.12 g/cm³, so its chemistry is assumed, and a deposited film has more defects. The learned potential PET-MAD-S 1.6 then relaxed each, with or without a brief anneal, and kept whichever of 40 or more local disturbances lowered it, and r²SCAN+rVV10 relaxed it to zero stress. This record uses 2 of them.", "check_against_measurements": "We found no measured energy of solution or charge level to check these against. Ten ions' bonds in silica, two silicate glasses and As₂Se₃ were a mean of 3.7% from those in X-ray absorption, and mostly too long, which missed our mark of 3%. The measured ions have compensating charges nearby, which these lack, and six are in a glass of another composition.", "known_errors": "Cells scatter by a median 0.14 eV, and in 10 trials another seed's first search moved the stablest energy by a mean of 0.15 eV (each about 6% of a typical one), and at worst by 0.65 eV. In cells four times as large, 9 energies at charge +1 moved by a mean of 0.02 eV (about 1%), 16 at +2 by 0.10 eV (2%), and 10 at higher charges by 0.25 eV (5%), and at worst by 0.53 eV. About a tenth of charged sites have a potential that is centred away from the guest, and can be further off. VASP's r²SCAN, at the same structures, differed from 21 energies of solution by a mean of 0.04 eV (1.5%). A search twice as hard found a site over 0.1 eV lower for 16 of 81 charges, and ended that much higher for 3. Real films have rarer and deeper sites, and other defects, than a few small cells do, and their density may differ.", "film_alone": {"atoms_in_a_cell": {"Si": 30, "B": 8, "O": 72}, "density_g_per_cm3": 2.11, "r²SCAN_permittivity_at_Γ_as_a_median_of_three_cells": {"static": 3.62, "optical": 2.11}, "gap_at_Γ_eV": {"r²SCAN": 6.36, "r²SCAN+rVV10": 6.22, "PBEsol": 5.68, "HSE06": 7.48, "DD-PBE0": 10.54}}, "definitions": "An energy of solution is that of moving one atom from its own crystal (bcc Na, relaxed in each semilocal method on a dense mesh), or from the vacuum, to the lowest site found in a cell. Any electrons go to or from the middle of that method's gap. A real contact sets another Fermi level, and each eV higher adds the charge × 1 eV, so a negative energy needn't mean that the metal dissolves. A charge is the whole cell's, and needn't be the guest's oxidation state. Its images are corrected by Kumagai and Oba's scheme. Charges from 0 to +1 were tried. A learned potential relaxed over 100 starts in a cell, in its voids and its bonds, and at each charge r²SCAN relaxed the lowest few and some others. The guest replaces no atom, so a slow reaction with the film could end lower. A charge has values only if r²SCAN leaves no loose electron, hole or spin in the film in at least half of the cells, though the film's own bonds may take up or give a pair of electrons. A level under 0 or over the gap lies in a band. Two of the film's atoms count as bonded up to 0.33 Å over their covalent radii's sum, unless both are Si, Ge, B or P and they share two or more N, O or C neighbours. A bond is listed as broken or made only if their distance also changes by over 0.5 Å, and a metal's contacts with metals, Si or Ge aren't listed.", "stablest_charge_at_mid-gap": {"r²SCAN": "+1", "r²SCAN+rVV10": "+1", "PBEsol": "+1", "HSE06": "+1", "DD-PBE0": "+1"}, "its_mean_energy_of_solution_eV": {"from_its_crystal": {"r²SCAN": -1.69, "r²SCAN+rVV10": -1.82, "PBEsol": -1.52}, "from_the_free_atom": {"r²SCAN": -2.77, "r²SCAN+rVV10": -2.95, "PBEsol": -2.68, "HSE06": -2.91, "DD-PBE0": -3.32}}, "references'_moments_μB": {"the_free_atom": 1.0}, "methods_agree_on": {"the_sign_from_its_crystal": true, "the_sign_from_the_free_atom": true}, "by_charge": {"+1": {"mean_from_its_crystal_eV": {"r²SCAN": -1.69, "r²SCAN+rVV10": -1.82, "PBEsol": -1.52}, "mean_from_the_free_atom_eV": {"r²SCAN": -2.77, "r²SCAN+rVV10": -2.95, "PBEsol": -2.68, "HSE06": -2.91, "DD-PBE0": -3.32}, "r²SCAN_lowest_sites": {"cell 1": {"from_its_crystal_eV": -1.53, "charge_correction_in_that_eV": 0.46, "film's_bonds_changed": "none", "neighbours_Å": "O 2.53, O 2.58, O 2.59, O 2.63, O 2.82, O 2.85", "guest's_Bader_charge_e": 0.93, "cell's_moment_μB": 0, "atoms_within_3.6_Å_of_the_guest_xyz": "O -1.15 -1.95 -1.12; O -1.93 1.59 0.63; O -2.31 -0.84 0.82; O 0.30 2.10 -1.56; O 1.31 -2.14 1.27; O 1.61 -0.03 -2.35; Si -2.04 -2.31 0.21; Si 1.73 1.58 -2.17; Si -3.16 0.51 0.59; O -1.09 -3.17 1.19; Si -1.45 3.12 0.91; O 2.85 1.87 -1.07"}, "cell 2": {"from_its_crystal_eV": -1.85, "charge_correction_in_that_eV": 0.46, "film's_bonds_changed": "none", "neighbours_Å": "O 2.40, O 2.48, O 2.61, O 2.63, O 2.81", "guest's_Bader_charge_e": 0.93, "cell's_moment_μB": 0, "atoms_within_3.6_Å_of_the_guest_xyz": "O -1.99 0.43 1.27; O 0.46 -0.86 2.28; O 0.20 -2.57 0.43; O -2.40 0.38 -1.01; O 2.00 1.81 0.77; B -2.87 0.63 0.24; O 1.52 2.08 -1.81; Si 0.82 -2.43 1.92; O 1.01 -1.39 -2.93; B 1.00 -0.16 3.34; B -2.30 0.49 2.63; O -0.52 -2.91 -2.02; Si 2.15 2.83 -0.51"}}}}, "charges_with_no_value": {"0": "In r²SCAN an electron lies in the film, away from the guest, in most or all of the cells."}, "run_times": ["the guest's starting places, by geometry alone, 2 runs: 12 s each on 4 vCPUs (AMD EPYC).", "relaxations with a learned potential, and not DFT, 8 runs (111 atoms): 3 to 38 s each on one shared H100.", "relaxations at each charge, in r²SCAN at the searches' cutoff, in our DFT code, 2 runs (111 atoms): 750 to 1,289 s each on 8 vCPUs (AMD EPYC).", "single points in r²SCAN, then r²SCAN+rVV10, then PBEsol, with the search for lower states, in our DFT code, 4 runs (110 to 111 atoms): 58 to 110 s each on 8 vCPUs (AMD EPYC).", "single points in HSE06, then DD-PBE0, with the search for lower states, in our DFT code, 4 runs (110 to 111 atoms): 13 to 20 s each on one H200.", "relaxations of the film with the guest taken out, in r²SCAN at the searches' cutoff, in our DFT code, 2 runs (110 atoms): 117 to 124 s each on 4 vCPUs (AMD EPYC).", "single points in r²SCAN, with the search for lower states, in our DFT code (110 atoms): 41 s on 8 vCPUs (AMD EPYC).", "the free atom in r²SCAN, in our DFT code (1 atoms): 24 s on 8 vCPUs (AMD EPYC).", "the free atom in r²SCAN+rVV10, in our DFT code (1 atoms): 30 s on 8 vCPUs (AMD EPYC).", "the free atom in PBEsol, in our DFT code (1 atoms): 10 s on 8 vCPUs (AMD EPYC).", "the free atom in HSE06, in our DFT code (1 atoms): 23 s on 8 vCPUs (AMD EPYC).", "the free atom in DD-PBE0, in our DFT code (1 atoms): 27 s on 8 vCPUs (AMD EPYC).", "the guest's own crystal, relaxed in r²SCAN, in our DFT code (1 atoms): 10 s on 8 vCPUs (AMD EPYC).", "the guest's own crystal, relaxed in r²SCAN+rVV10, in our DFT code (1 atoms): 10 s on 8 vCPUs (AMD EPYC).", "the guest's own crystal, relaxed in PBEsol, in our DFT code (1 atoms): 8 s on 8 vCPUs (AMD EPYC)."]}